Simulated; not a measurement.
{"formula": "TaRhP", "space_group": "Pnma", "property": "thermal expansion", "method": {"name": "harmonic phonons by finite displacements in r²SCAN", "program": "Our DFT code for the forces and phonopy 4.13 for the interpolation, with our own scripts for the force constants and sums", "known_error": "In our tests of r²SCAN, 11 of 136 crystals with a measured structure had an imaginary mode, and in 7 crystals whose lowest mode was at 20i to 73i cm⁻¹, VASP's lay within 9 cm⁻¹ of it."}, "notes": ["The electrons are smeared by 0.15 eV, which weakens any anomaly that comes from the Fermi surface.", "In a metal an imaginary mode can depend on the functional: in our test on a compound without moments, one of about 70i cm⁻¹ in r²SCAN was a real 75 in PBEsol.", "The k-points can move a metal's low modes far: in our tests a denser mesh raised one by half in one metal, and made a large imaginary one real in another.", "Wavevectors q are in the reciprocal axes of the conventional cell.", "The values leave out spin–orbit coupling."], "caution": "Some of these results are doubtful; see the notes after them.", "structure": {"cell": {"a": 6.318, "b": 3.73, "c": 7.161}, "sites": [["Ta", "4c", 0.0302, 0.25, 0.1655], ["Rh", "4c", 0.1495, 0.25, 0.5629], ["P", "4c", 0.265, 0.25, 0.8729]], "relaxed_in": "r²SCAN", "starting_structure": "a calculated one from the Materials Project"}, "values": {"mean_linear_expansion_at_300_K_1e-6_per_K": null}, "ground_state": {"method": "r²SCAN", "program": "our DFT code", "energy_above_hull_meV_per_atom": 32, "magnetic_order": "none"}, "notes_on_the_results": {"notes": ["No expansion was calculated, since the quasi-harmonic approximation needs every phonon to be real.", "The imaginary modes weren't calculated again with more k-points, although too few can make one where the bands are steep.", "There are imaginary modes at 2 of the 8 wavevectors that were calculated. The lowest calculated mode is 51i cm⁻¹ at q = (1/2, 1/2, 0). It has 58% of its kinetic energy on Ta and 36% on Rh. So the crystal, as calculated, would distort at 0 K, unless zero-point motion prevents it. Heat can make such a structure stable, which harmonic phonons can't show."]}, "run_times": {"this_property": ["Our DFT code, r²SCAN single point (12 atoms, 384 k-points): 46 s on 4 vCPUs (Intel Xeon).", "Our DFT code, r²SCAN single point, 50 runs: from 23 s (12 atoms, 384 k-points) to 2.0 min (24 atoms, 192 k-points) on 16 vCPUs, summing to 54 min.", "phonopy, phonon spectrum and thermal properties from given force constants (12 atoms): 1 s on 4 vCPUs (AMD EPYC).", "phonopy, phonon density of states from given force constants (12 atoms): 1 s on 4 vCPUs (AMD EPYC).", "Together these used 14 vCPU-hours."]}}